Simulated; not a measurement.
{"subject": "A step of wet etching: the Si–Si bond of Si(SiH₃)(NH₂)(OH)–SiH₃, attacked in water by OH⁻, with 3 further water molecules", "context": "The cluster is a free molecule that stands for one site of silicon with nitrogen, with no lattice to hold it. The etchant is met in TMAH, KOH and ammonia baths. Clusters and etchants are crossed systematically, so this needn't be a workable etch, and one step's rate isn't a film's etch rate.", "cluster_smiles": "N[Si:1](O)([SiH3])[SiH3:2]", "etchant_smiles": "[OH-:3]", "numbered_atoms": "1 is the centre, 2 leaves it, and 3 or an atom like it attacks. Protons on N, O, S and halogens are free to move, so the names are of the starting forms.", "total_charge": -1, "method": {"search": "A learned potential (OrbMol-v2), with a correction for the solvent that we fitted to DFT, searched at random for the complexes, intermediates and saddles, with protons passing directly or by way of the other molecules. It kept only paths on which the named etchant breaks the named bond, though a water may bind the centre too, and which leave the cluster's other bonds whole. So an attack by another of the molecules, on another bond or on a capping group may be faster. Most of that search ran on a quicker network that we taught to copy the potential, which then refined the lowest. All structures are closed shells, so no path by way of radicals, or of the solid's own electrons and holes, was searched.", "structures_and_vibrations": "B3LYP-D4 in PySCF, in a C-PCM continuum of water with SMD's radii (but at least 2 Å for metals), then converged the lowest candidates, followed each saddle downhill to both its ends by relaxations in short steps, and gave the vibrations, by differences of its forces. Its basis is def2-SVP on H to F, and def2-TZVP on heavier atoms without the main groups' f functions, with diffuse functions on N, chalcogens and halogens. Every structure, vibration and energy here is from DFT or beyond. ", "energies": "Final energies are single points by PySCF, in the def2-TZVPD basis with density fitting, in SMD's continuum of water at 25 °C, with SMD18's radii for Br and I and at least 2 Å for each metal. Elements past Kr have def2's scalar-relativistic core potentials, and there is no other relativity, no spin–orbit coupling and no counterpoise correction. The second continuum is C-PCM, with 1.2 times the van der Waals radii (1.32 Å for H, and at least 2.4 Å for metals) and no surface tensions. The values in a vacuum are on the same structures. There most ions with two or more negative charges don't bind their last electrons, which only the basis holds in. CCSD(T) is a composite estimate of its basis limit in a vacuum, with ωB97M-V's solvation energy added: Hartree–Fock in quadruple zeta, MP2's correlation extrapolated from triple and quadruple zeta (both by PySCF), and Psi4's DLPNO-CCSD(T) less its local MP2 in triple zeta, with its normal cut-offs, but for a tight one on pairs and looser ones on triples. The bases are jun-cc-pV(n+d)Z for H, B to F and Al to Cl, cc-pwCVnZ for the d block, and aug-cc-pwCVnZ less its highest diffuse shell for the heavier p block, with core potentials from Cu on. The d block's outer cores and the heavier p block's d shells are correlated, and other cores are frozen. On 14 small reactions of ours, the local approximation was 0.014 eV (0.6% of their mean size) from canonical CCSD(T) on average, and at most 0.04 eV (3%), and bound every complex a little too weakly.", "charges_and_bond_orders": "Charges, Wiberg's bond orders (both in intrinsic atomic orbitals) and frontier levels are ωB97M-V's in SMD. Atoms are numbered by their lines in that point's own structure, and angles are in degrees.", "free_energies": "A free energy adds to each method's energy the zero-point and thermal terms of a rigid rotor and harmonic oscillator, with Grimme's free-rotor entropy for soft modes, at 1 mol/L. Each state is the lowest arrangement that was found for it, with no symmetry number or entropy of conformers, so values are for one bond. Changes of conformer and of hydrogen bonds, the moves of protons away from an intermediate's centre or within the reactants' and products' complexes, and a metal's uptake of water are all taken to be fast.", "barriers_and_rates": "The barrier is the largest rise in free energy along the path, from the separate reactants, their complex, or any intermediate that is reached before that rise's top. B3LYP-D4, with estimated thermal terms, judges which minima off the path are so reached. But where such a minimum seemed deep enough to raise the barrier, and its way in lay within about 30 kJ/mol of that top, ωB97M-V at 25 °C settles it for all methods. Every method's barrier is along the path that is lowest by ωB97M-V, which needn't be its own lowest. Rates are Eyring's, with no tunnelling or recrossing. The continuum is that of pure water at 25 °C at every temperature, which is a rough stand-in for a hot or concentrated bath, and its own entropy is counted in the energy. Bringing molecules together costs a gas's entropy here, so a barrier from the separate reactants probably grows too fast with temperature, by roughly 15 kJ/mol in 100 K, and these rates give no reliable activation energy."}, "known_errors": "These calculations missed their check against measurements, in every method. On 31 measured rates of molecules in water, ωB97M-V's barriers are 13 kJ/mol (17%) off on average, which is over a hundredfold in rate. It orders 49 of 53 clearly different pairs of molecules' rates rightly, but its differences are about as far off as the measured ones are large. Against 19 etch rates of Si, Ge and their compounds, each taken as one site's barrier, it's 27 kJ/mol (30%) off, and orders only 16 of 21 clear pairs rightly, so it doesn't predict selectivities. Its 22 activation energies are 30 kJ/mol (51%) too low on average. No molecule tested an oxidation, fluoride's attack on Si, or any bond of Si or Ge but Si–O, and nothing tested HfO₂, ZrO₂, a low-k film or any III–V compound but AlN. For Si–Si and Si–H bonds, ωB97M-V's barriers are 4 kJ/mol (5%) off on average against five etch rates of silicon, in baths with no oxidant. Water's own path also runs in such a bath, so a barrier above water's doesn't mean that this etchant slows the step. In our own tests, three new searches in place of the one, with an earlier and less thorough way of following them up, moved 102 barriers by 4 kJ/mol (6%) on average, 13 of them by over 10, and by at most 26. Converging and vibrating the structures again in a triple-zeta basis on every atom moved 21 smaller cases' barriers by 1.2 kJ/mol (1.4%) on average, and by at most 4. The forces leave out the grid's response. Adding it, on a finer grid, moved 34 structures' free energies by 0.3 kJ/mol on average (0.4% of a typical barrier), and by at most 3.", "separate_reactants": {"about": "The zero of every level is the cluster alone at 1 mol/L, and the etchant together with its waters at 1 mol/L, each in the continuum.", "cluster": {"centre": "Si2", "centre's_charge": 0.99, "centre's_neighbours": [{"atoms": "Si2–Si5", "group": "SiH₃, which leaves", "length_ang": 2.347, "bond_order": 0.95, "charge": 0.35}, {"atoms": "Si2–N1", "group": "NH₂", "length_ang": 1.716, "bond_order": 0.89, "charge": -1.03, "hydrogen_bonds_accepted": 0, "angle_from_the_leaving_atom": 108}, {"atoms": "Si2–O3", "group": "OH", "length_ang": 1.679, "bond_order": 0.71, "charge": -0.92, "hydrogen_bonds_accepted": 0, "angle_from_the_leaving_atom": 103}, {"atoms": "Si2–Si4", "group": "SiH₃", "length_ang": 2.353, "bond_order": 0.94, "charge": 0.33, "angle_from_the_leaving_atom": 114}], "highest_filled_eV": -9.282, "lowest_empty_eV": 0.883}, "etchant_with_its_waters": {"molecules": "OH⁻ + 3 H₂O", "highest_filled_eV": -9.85}}, "mechanism": "associative: the centre takes a new group, and the bond breaks afterwards", "lowest_path_found": [{"point": "the reactants' complex", "molecules": "Si₃H₈NO⁻ + 4 H₂O", "free_energy_at_25_C_kJ_per_mol": {"ωB97M-V": -7.4, "PBE0-D3(BJ)": -10.2, "r²SCAN-D4": -15.4, "LC-ωPBE-D3(BJ)": -3.0, "CCSD(T)": -10.5, "ωB97M-V in C-PCM": -6.5}, "energy_without_thermal_terms_by_ωB97M-V_kJ_per_mol": -76.5, "centre": "Si2", "centre's_charge": 1.03, "centre's_neighbours": [{"atoms": "Si2–Si5", "group": "SiH₃, which leaves", "length_ang": 2.367, "bond_order": 0.9, "charge": 0.28}, {"atoms": "Si2–N1", "group": "NH₂", "length_ang": 1.762, "bond_order": 0.76, "charge": -1.01, "hydrogen_bonds_accepted": 1, "angle_from_the_leaving_atom": 110}, {"atoms": "Si2–O3", "group": "O", "length_ang": 1.613, "bond_order": 0.92, "charge": -1.03, "hydrogen_bonds_accepted": 3, "angle_from_the_leaving_atom": 110}, {"atoms": "Si2–Si4", "group": "SiH₃", "length_ang": 2.366, "bond_order": 0.91, "charge": 0.29, "angle_from_the_leaving_atom": 109}]}, {"point": "saddle 1", "what": "Between the two ends of its descents, Si2–O7 forms.", "unstable_mode_per_cm": "152i", "that_mode_mostly_changes": ["Si2–O7"], "free_energy_at_25_C_kJ_per_mol": {"ωB97M-V": 40.0, "PBE0-D3(BJ)": 42.6, "r²SCAN-D4": 36.2, "LC-ωPBE-D3(BJ)": 47.6, "CCSD(T)": 44.6, "ωB97M-V in C-PCM": 37.9}, "energy_without_thermal_terms_by_ωB97M-V_kJ_per_mol": -34.4, "centre": "Si2", "centre's_charge": 1.04, "centre's_neighbours": [{"atoms": "Si2–Si5", "group": "SiH₃, which leaves", "length_ang": 2.381, "bond_order": 0.89, "charge": 0.27}, {"atoms": "Si2–N1", "group": "NH₂", "length_ang": 1.743, "bond_order": 0.8, "charge": -0.99, "hydrogen_bonds_accepted": 1, "angle_from_the_leaving_atom": 102}, {"atoms": "Si2–O3", "group": "OH", "length_ang": 1.68, "bond_order": 0.72, "charge": -0.91, "hydrogen_bonds_accepted": 0, "angle_from_the_leaving_atom": 97}, {"atoms": "Si2–Si4", "group": "SiH₃", "length_ang": 2.344, "bond_order": 0.91, "charge": 0.31, "angle_from_the_leaving_atom": 104}, {"atoms": "Si2–O7", "group": "OH", "length_ang": 2.411, "bond_order": 0.17, "charge": -0.9, "hydrogen_bonds_accepted": 2, "angle_from_the_leaving_atom": 176}]}, {"point": "intermediate 1", "what": "an adduct", "molecules": "Si₃H₁₀NO₂⁻ + 3 H₂O", "free_energy_at_25_C_kJ_per_mol": {"ωB97M-V": 10.5, "PBE0-D3(BJ)": 14.6, "r²SCAN-D4": 9.2, "LC-ωPBE-D3(BJ)": 23.6, "CCSD(T)": 14.3, "ωB97M-V in C-PCM": 6.4}, "energy_without_thermal_terms_by_ωB97M-V_kJ_per_mol": -72.9, "centre": "Si2", "centre's_charge": 1.18, "centre's_neighbours": [{"atoms": "Si2–Si5", "group": "SiH₃, which leaves", "length_ang": 2.492, "bond_order": 0.74, "charge": 0.13}, {"atoms": "Si2–N1", "group": "NH₂", "length_ang": 1.768, "bond_order": 0.74, "charge": -1.0, "hydrogen_bonds_accepted": 1, "angle_from_the_leaving_atom": 92}, {"atoms": "Si2–O3", "group": "OH", "length_ang": 1.722, "bond_order": 0.64, "charge": -0.88, "hydrogen_bonds_accepted": 1, "angle_from_the_leaving_atom": 86}, {"atoms": "Si2–Si4", "group": "SiH₃", "length_ang": 2.376, "bond_order": 0.86, "charge": 0.25, "angle_from_the_leaving_atom": 90}, {"atoms": "Si2–O6", "group": "OH", "length_ang": 1.805, "bond_order": 0.49, "charge": -0.92, "hydrogen_bonds_accepted": 1, "angle_from_the_leaving_atom": 173}]}, {"point": "saddle 2", "what": "Between the two ends of its descents, Si2–Si5 breaks.", "unstable_mode_per_cm": "96i", "that_mode_mostly_changes": ["Si2–Si5"], "free_energy_at_25_C_kJ_per_mol": {"ωB97M-V": 12.6, "PBE0-D3(BJ)": 19.2, "r²SCAN-D4": 16.1, "LC-ωPBE-D3(BJ)": 33.4, "CCSD(T)": 19.1, "ωB97M-V in C-PCM": 7.3}, "energy_without_thermal_terms_by_ωB97M-V_kJ_per_mol": -64.2, "centre": "Si2", "centre's_charge": 1.35, "centre's_neighbours": [{"atoms": "Si2–Si5", "group": "SiH₃, which leaves", "length_ang": 3.042, "bond_order": 0.33, "charge": -0.17}, {"atoms": "Si2–N1", "group": "NH₂", "length_ang": 1.739, "bond_order": 0.78, "charge": -1.0, "hydrogen_bonds_accepted": 1, "angle_from_the_leaving_atom": 81}, {"atoms": "Si2–O3", "group": "OH", "length_ang": 1.688, "bond_order": 0.68, "charge": -0.88, "hydrogen_bonds_accepted": 1, "angle_from_the_leaving_atom": 84}, {"atoms": "Si2–Si4", "group": "SiH₃", "length_ang": 2.328, "bond_order": 0.91, "charge": 0.3, "angle_from_the_leaving_atom": 78}, {"atoms": "Si2–O8", "group": "OH", "length_ang": 1.717, "bond_order": 0.62, "charge": -0.89, "hydrogen_bonds_accepted": 1, "angle_from_the_leaving_atom": 176}]}, {"point": "intermediate 2", "what": "an intermediate with the bond broken and a new group on the centre", "molecules": "Si₂H₇NO₂ + SiH₃⁻ + 3 H₂O", "free_energy_at_25_C_kJ_per_mol": {"ωB97M-V": -16.4, "PBE0-D3(BJ)": -9.2, "r²SCAN-D4": -15.7, "LC-ωPBE-D3(BJ)": 7.0, "CCSD(T)": -11.0, "ωB97M-V in C-PCM": -24.4}, "energy_without_thermal_terms_by_ωB97M-V_kJ_per_mol": -83.7, "centre": "Si2", "centre's_charge": 1.48, "centre's_neighbours": [{"atoms": "Si2–Si5", "group": "SiH₃, which leaves", "length_ang": 4.17, "bond_order": 0, "charge": -0.28}, {"atoms": "Si2–N1", "group": "NH₂", "length_ang": 1.742, "bond_order": 0.75, "charge": -1.01, "hydrogen_bonds_accepted": 1, "angle_from_the_leaving_atom": 142}, {"atoms": "Si2–O3", "group": "OH", "length_ang": 1.644, "bond_order": 0.78, "charge": -0.93, "hydrogen_bonds_accepted": 0, "angle_from_the_leaving_atom": 107}, {"atoms": "Si2–Si4", "group": "SiH₃", "length_ang": 2.347, "bond_order": 0.91, "charge": 0.29, "angle_from_the_leaving_atom": 69}, {"atoms": "Si2–O6", "group": "OH", "length_ang": 1.648, "bond_order": 0.76, "charge": -0.91, "hydrogen_bonds_accepted": 1, "angle_from_the_leaving_atom": 47}], "imaginary_modes_counted_as_real_per_cm": ["51i"]}, {"point": "saddle 3", "what": "Between the two ends of its descents, H22 moves from O6 to Si5.", "unstable_mode_per_cm": "1101i", "that_mode_mostly_changes": ["O6–H22", "Si5–H22"], "free_energy_at_25_C_kJ_per_mol": {"ωB97M-V": -7.8, "PBE0-D3(BJ)": -5.3, "r²SCAN-D4": -17.8, "LC-ωPBE-D3(BJ)": 11.0, "CCSD(T)": -2.3, "ωB97M-V in C-PCM": -14.6}, "energy_without_thermal_terms_by_ωB97M-V_kJ_per_mol": -67.4, "centre": "Si2", "centre's_charge": 1.47, "centre's_neighbours": [{"atoms": "Si2–Si5", "group": "SiH₃, which leaves", "length_ang": 4.112, "bond_order": 0, "charge": -0.04}, {"atoms": "Si2–N1", "group": "NH₂", "length_ang": 1.753, "bond_order": 0.72, "charge": -1.02, "hydrogen_bonds_accepted": 1, "angle_from_the_leaving_atom": 126}, {"atoms": "Si2–O3", "group": "OH", "length_ang": 1.654, "bond_order": 0.76, "charge": -0.94, "hydrogen_bonds_accepted": 0, "angle_from_the_leaving_atom": 126}, {"atoms": "Si2–Si4", "group": "SiH₃", "length_ang": 2.353, "bond_order": 0.89, "charge": 0.27, "angle_from_the_leaving_atom": 70}, {"atoms": "Si2–O6", "group": "OH", "length_ang": 1.622, "bond_order": 0.84, "charge": -0.98, "hydrogen_bonds_accepted": 1, "angle_from_the_leaving_atom": 41}], "other_changing_bonds": [{"atoms": "Si5–H22", "length_ang": 1.871, "bond_order": 0.51}, {"atoms": "O6–H22", "length_ang": 1.208, "bond_order": 0.41}]}, {"point": "the products' complex", "molecules": "Si₂H₆NO₂⁻ + SiH₄ + 3 H₂O", "free_energy_at_25_C_kJ_per_mol": {"ωB97M-V": -111.9, "PBE0-D3(BJ)": -92.1, "r²SCAN-D4": -108.2, "LC-ωPBE-D3(BJ)": -95.4, "CCSD(T)": -109.3, "ωB97M-V in C-PCM": -109.3}, "energy_without_thermal_terms_by_ωB97M-V_kJ_per_mol": -172.0, "centre": "Si2", "centre's_charge": 1.48, "centre's_neighbours": [{"atoms": "Si2–Si5", "group": "SiH₄, which leaves", "length_ang": 4.254, "bond_order": 0, "charge": 0.58}, {"atoms": "Si2–N1", "group": "NH₂", "length_ang": 1.748, "bond_order": 0.72, "charge": -1.02, "hydrogen_bonds_accepted": 1}, {"atoms": "Si2–O3", "group": "OH", "length_ang": 1.678, "bond_order": 0.69, "charge": -0.92, "hydrogen_bonds_accepted": 0}, {"atoms": "Si2–Si4", "group": "SiH₃", "length_ang": 2.362, "bond_order": 0.86, "charge": 0.23}, {"atoms": "Si2–O6", "group": "O", "length_ang": 1.591, "bond_order": 0.98, "charge": -1.06, "hydrogen_bonds_accepted": 2}]}], "barrier": {"at_25_C_kJ_per_mol": {"ωB97M-V": 47.4, "PBE0-D3(BJ)": 52.8, "r²SCAN-D4": 51.6, "LC-ωPBE-D3(BJ)": 50.6, "CCSD(T)": 55.1, "ωB97M-V in C-PCM": 44.4}, "range_over_the_methods_kJ_per_mol": 10.7, "that_range_as_percent_of_ωB97M-V's_barrier": 23, "by_ωB97M-V_it_runs": "from the reactants' complex to saddle 1", "its_parts_by_ωB97M-V_kJ_per_mol": {"energy_in_a_vacuum": 26.5, "the_continuum": 15.6, "zero_point_energy": -1.4, "thermal_enthalpy": -4.2, "minus_T_times_entropy": 10.8}, "the_same_rise_by_the_structures'_B3LYP-D4_kJ_per_mol": 60.9}, "rates": [{"celsius": 25, "barrier_by_ωB97M-V_kJ_per_mol": 47.4, "log10_of_the_rate_per_second_with_1_mol_per_L_of_etchant": {"ωB97M-V": 4.5, "PBE0-D3(BJ)": 3.5, "r²SCAN-D4": 3.7, "LC-ωPBE-D3(BJ)": 3.9, "CCSD(T)": 3.1, "ωB97M-V in C-PCM": 5.0}, "log10_of_the_dilute_rate_constant_from_the_separate_reactants_by_ωB97M-V_L_per_mol_s": 5.8}, {"celsius": 80, "barrier_by_ωB97M-V_kJ_per_mol": 51.4, "log10_of_the_rate_per_second_with_1_mol_per_L_of_etchant": {"ωB97M-V": 5.3, "PBE0-D3(BJ)": 4.8, "r²SCAN-D4": 5.0, "LC-ωPBE-D3(BJ)": 4.1, "CCSD(T)": 4.5, "ωB97M-V in C-PCM": 5.6}}], "net_reaction": {"about": "That bond's reaction with the neutral reagent, between separate molecules in the continuum with no explicit water, each at 1 mol/L but for water, which is pure. Against eight measured equilibria, ωB97M-V's net reactions are 28 kJ/mol (109%) too favourable for the four in which HF replaces a borate's OH, and 6 (47%) off on average for the rest.", "smiles": "N[Si](O)([SiH3])[SiH3] + O >> N[Si](O)(O)[SiH3] + [SiH4]", "free_energy_at_25_C_kJ_per_mol": {"ωB97M-V": -121.1, "PBE0-D3(BJ)": -100.2, "r²SCAN-D4": -116.6, "LC-ωPBE-D3(BJ)": -105.9, "CCSD(T)": -115.7, "ωB97M-V in C-PCM": -125.4}, "energy_without_thermal_terms_by_ωB97M-V_kJ_per_mol": -107.2}, "starts_in_the_search": 8589, "series": ["Si(SiH₃)(OH)R–SiH₃, in which what changes is the group R on the centre", "Si(SiH₃)(NH₂)(OH)–SiH₃ with each etchant"], "structures_ang": {"the separate cluster": ["N -0.130 -1.773 -0.620", "Si -0.408 -0.164 -0.096", "O -2.001 0.362 -0.163", "Si 0.940 1.216 -1.443", "Si 0.108 -0.034 2.190", "H -0.470 -2.575 -0.091", "H -0.030 -2.004 -1.608", "H -2.424 0.416 -1.035", "H 0.688 2.652 -1.148", "H 2.383 0.941 -1.206", "H 0.658 0.987 -2.888", "H 1.565 -0.252 2.401", "H -0.247 1.299 2.747", "H -0.632 -1.072 2.960"], "the reactants' complex": ["N 0.401 0.486 1.748", "Si -0.669 0.138 0.392", "O 0.141 -0.590 -0.797", "Si -1.521 2.247 -0.257", "Si -2.476 -1.220 1.096", "O 2.476 -1.703 0.001", "O 2.876 1.309 0.557", "O 1.845 0.983 -2.074", "O -0.760 -2.848 -1.836", "H 0.710 -0.324 2.290", "H 0.073 1.195 2.407", "H 1.593 -1.353 -0.296", "H -2.251 2.933 0.848", "H -0.444 3.173 -0.714", "H -2.481 2.100 -1.388", "H -3.476 -1.460 0.017", "H -3.214 -0.599 2.235", "H -2.009 -2.558 1.564", "H 2.937 -0.894 0.280", "H 2.028 1.076 1.016", "H 2.623 1.308 -0.392", "H 1.157 0.388 -1.646", "H 1.350 1.746 -2.405", "H -0.421 -1.994 -1.433", "H -0.488 -3.538 -1.213"], "saddle 1": ["N -0.727 -0.884 0.799", "Si -0.165 0.761 0.672", "O 1.480 1.017 0.902", "Si -1.206 2.093 -0.952", "Si -0.898 1.690 2.738", "O -1.095 -1.621 -2.498", "O 0.728 -0.135 -1.380", "O 2.615 -1.897 -1.081", "O 1.517 -2.572 1.403", "H -0.950 -1.367 -0.071", "H -1.450 -1.075 1.492", "H 1.959 0.690 0.121", "H -2.102 1.285 -1.827", "H -0.223 2.787 -1.832", "H -2.062 3.166 -0.357", "H -2.389 1.690 2.853", "H -0.480 3.117 2.878", "H -0.394 0.991 3.961", "H -0.390 -1.009 -2.099", "H 1.034 0.544 -2.000", "H -1.889 -1.070 -2.558", "H 2.490 -2.566 -1.770", "H 1.880 -1.206 -1.239", "H 1.993 -2.437 0.552", "H 0.724 -1.991 1.294"], "intermediate 1": ["N -0.245 1.188 1.005", "Si 0.611 0.388 -0.319", "O 0.321 -1.269 -0.689", "Si 2.117 1.614 -1.689", "Si -1.238 0.881 -1.915", "O 1.927 -0.176 0.780", "O -2.034 -2.452 0.027", "O 0.948 -1.753 2.816", "O -1.723 -0.848 2.327", "H -0.937 1.898 0.772", "H 0.312 1.506 1.800", "H 0.977 -1.860 -0.285", "H 3.357 2.134 -1.028", "H 1.467 2.802 -2.325", "H 2.595 0.773 -2.830", "H -2.524 0.110 -1.768", "H -0.861 0.631 -3.351", "H -1.703 2.314 -1.938", "H 2.453 0.544 1.157", "H -2.734 -2.120 -0.555", "H -1.205 -2.024 -0.307", "H -0.008 -1.538 2.753", "H 1.350 -1.192 2.107", "H -1.259 -0.099 1.865", "H -1.963 -1.452 1.590"], "saddle 2": ["N 0.976 0.546 0.951", "Si 0.523 -0.210 -0.548", "O -1.128 -0.398 -0.844", "Si 1.848 0.034 -2.446", "Si 0.010 2.688 -1.319", "O -1.391 1.000 2.512", "O -0.384 -2.675 2.305", "O 0.808 -1.813 -0.005", "O -2.632 -1.306 1.351", "H 1.311 1.507 0.919", "H 1.581 -0.011 1.556", "H -1.524 0.407 -1.210", "H 2.773 1.188 -2.280", "H 2.712 -1.148 -2.782", "H 1.006 0.285 -3.648", "H 0.265 3.356 -2.661", "H 0.897 3.564 -0.448", "H -1.333 3.332 -0.997", "H -0.561 0.865 1.989", "H -1.956 -1.889 1.763", "H -0.392 -3.643 2.286", "H 0.644 -2.507 -0.660", "H 0.097 -2.406 1.483", "H -1.955 0.256 2.214", "H -2.195 -1.019 0.518"], "intermediate 2": ["N -0.441 -1.728 0.993", "Si -0.596 -0.041 0.586", "O 0.393 0.808 1.586", "Si -2.733 0.878 0.900", "Si -1.588 2.495 -2.572", "O -0.161 0.016 -1.002", "O 2.969 -0.014 1.818", "O 2.289 -1.107 -1.789", "O 2.258 -2.413 0.730", "H -0.939 -2.375 0.379", "H -0.670 -1.969 1.959", "H 3.541 0.444 1.183", "H -3.710 0.281 -0.050", "H -3.215 0.588 2.281", "H -2.751 2.354 0.719", "H -1.301 2.919 -4.012", "H -3.111 2.476 -2.681", "H -1.464 3.878 -1.939", "H 1.276 -2.264 0.850", "H 1.348 0.538 1.671", "H 2.857 -0.925 1.451", "H 1.432 -0.666 -1.594", "H 2.427 -1.669 -1.001", "H -0.560 0.787 -1.548", "H 2.449 -3.294 1.085"], "saddle 3": ["N -1.472 1.060 -0.495", "Si 0.000 0.726 0.395", "O -0.453 0.479 1.966", "Si 1.467 2.562 0.487", "Si 3.624 -0.286 -1.264", "O 0.708 -0.551 -0.314", "O -0.837 -2.686 -1.064", "O -2.335 -1.465 2.361", "O -3.112 -1.168 -0.238", "H -2.593 -0.319 -0.375", "H -2.019 1.856 -0.157", "H -1.118 -0.235 2.148", "H 0.771 3.775 1.006", "H 1.993 2.905 -0.864", "H 2.639 2.318 1.373", "H 4.604 0.420 -0.350", "H 3.849 0.487 -2.548", "H 4.401 -1.551 -1.569", "H -1.727 -2.329 -0.877", "H -0.240 -1.939 -0.809", "H -1.921 -2.338 2.446", "H 1.857 -0.454 -0.674", "H -1.349 1.171 -1.503", "H -2.722 -1.454 1.450", "H -4.018 -0.986 -0.531"], "the products' complex": ["N 0.140 2.272 1.359", "Si 0.518 0.744 0.599", "O 1.647 1.263 -0.528", "Si 1.613 -0.727 2.088", "Si 0.875 -2.585 -2.025", "O -0.782 0.051 -0.003", "O -2.288 1.297 -1.731", "O -1.858 -2.093 1.073", "O -1.298 3.715 -0.662", "H 0.935 2.822 1.689", "H -0.548 2.227 2.112", "H 2.096 0.576 -1.041", "H 0.750 -1.062 3.258", "H 1.997 -2.023 1.458", "H 2.867 -0.139 2.647", "H 1.475 -3.633 -2.889", "H -0.202 -1.894 -2.773", "H 0.318 -3.220 -0.807", "H -1.721 0.792 -1.059", "H 1.928 -1.612 -1.646", "H -3.205 1.118 -1.475", "H -1.426 -1.282 0.660", "H -1.334 -2.839 0.749", "H -0.770 3.281 0.055", "H -1.726 2.951 -1.109"]}, "run_times": ["search by a learned potential (OrbMol-v2) plus a model of solvation (25 atoms): 677 s on 32 vCPUs (AMD EPYC).", "convergence of saddles, with the descents to their ends, by B3LYP-D4 in C-PCM water, in PySCF, 3 runs (25 atoms): 598 to 663 s each on 8 vCPUs (AMD EPYC).", "relaxation of the lowest candidates by B3LYP-D4 in C-PCM water, in PySCF, 4 runs (25 atoms): 237 to 473 s each on 8 vCPUs (AMD EPYC, Intel Xeon).", "vibrations by B3LYP-D4 in C-PCM water, in PySCF, 8 runs (14 to 25 atoms): 129 to 746 s each on 16 vCPUs (AMD EPYC, Intel Xeon).", "search by a learned potential (OrbMol-v2) plus a model of solvation, 3 runs (11 to 14 atoms): 90 to 298 s each on 16 vCPUs (AMD EPYC, Intel Xeon).", "relaxation of the lowest candidates by B3LYP-D4 in C-PCM water, in PySCF, 5 runs (3 to 14 atoms): 15 to 119 s each on 4 vCPUs (AMD EPYC).", "vibrations by B3LYP-D4 in C-PCM water, in PySCF, 4 runs (3 to 12 atoms): 7 to 160 s each on 4 vCPUs (AMD EPYC).", "search by a learned potential (OrbMol-v2) plus a model of solvation, 2 runs (3 to 5 atoms): 10 to 16 s each on 4 vCPUs (AMD EPYC).", "def2-TZVPD single points in PySCF, in four functionals in SMD water, and in ωB97M-V also in C-PCM and a vacuum, 12 runs (3 to 25 atoms): 18 to 784 s each on 4 vCPUs (AMD EPYC)."]}